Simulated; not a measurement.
{"material": "amorphous Si₃₅Se₆₅", "family": "selector and phase-change alloys", "design": {"base": "Se", "second": "Si", "second_percent": 35, "third": null, "third_percent": 0, "fourth": null, "fourth_percent": 0}, "nominal_atomic_percent": {"Se": 65.0, "Si": 35.0}, "method": "One cell of this glass, which learned potentials quenched from the melt and DFT then relaxed. One cell's values scatter about the glass's. The melts were cooled under a load, which was chosen to bring six trial glasses near their measured densities. So fast a quench leaves more disorder than a real glass has, and the composition may really crystallise or unmix. VASP then calculated the cells in r²SCAN+rVV10 at one k-point, without spin. A cell counts as relaxed if no force is over 0.15 eV/Å. A learned potential proposes how the ions follow a strain or a field, and directions in which it slides are pinned. That can leave one cell's modulus a fifth too high. The moduli are Voigt's averages, an upper bound. Neighbours are counted within 0.4 Å of the sum of their covalent radii but not across four-membered rings, and their means are over the atoms. The mean bond length averages each kind of bond's median. The formation energy is from the elements' crystals and molecules, whose runs had their own cutoff and k-meshes, with no correction. The electrons' responses are plain r²SCAN's. The spectrum is of independent electrons on a finer mesh, with the empty bands raised by HSE06's shift. Tauc's line is fitted where α is 100,000 to 400,000 per cm. The index is at 1550 nm, from that spectrum alone. The index leaves out the defects' absorption, below the Tauc gap or under 0.25 eV in r²SCAN. A nearly gapless cell's index can be a fifth from the others'.", "check_against_measurements": {"summary": "Against measurements on chalcogenide films and glasses, this method's mean error, and its root-mean-square error in a change, were: density 3% low and 4% (32 cases, and 1 with no value); Young's modulus 14% low and 20% (32 cases); index 7% high and 11% (18 cases); dielectric constant κ 4% high and 24% (8 cases, and 2 with no value); Tauc gap 22% low and 29% (27 cases). Over amorphous materials of all sorts, they were 1% high and 2% for 50 bond lengths, and 1% high and 13% for 53 coordination numbers. Between like materials the Tauc gap did no better than predicting no change. There were too few cases to judge dielectric constant κ. No formation energy or thermal conductivity was compared.", "properties": {"density": {"bar": "met", "least_change_taken_as_resolved": "10%"}, "Young's modulus": {"bar": "missed, with an error in a change of 20%, against a bar of 13% and 44% for predicting no change", "least_change_taken_as_resolved": "22%"}, "refractive index": {"bar": "missed, with an error in a change of 11%, against a bar of 3.5% and 22% for predicting no change", "least_change_taken_as_resolved": "13%"}, "mean bond length": {"bar": "missed, with an error in a change of 2.7% among films, against a bar of 2% and 22% for predicting no change", "least_change_taken_as_resolved": "4%"}, "mean coordination number": {"bar": "missed, with an error in a change of 13% (15% among films), against a bar of 10% and 69% for predicting no change", "least_change_taken_as_resolved": "17%"}}, "failed": {"Tauc gap, between like materials": "an error in a change of 29%, against a bar of 9% and 24% for predicting no change"}}, "atoms_in_the_cell": {"Se": 65, "Si": 35}, "density_g_per_cm3": 3.316, "youngs_modulus_gpa": 17.692, "mean_coordination": 2.7, "mean_bond_length_angstrom": 2.295, "formation_energy_ev_per_atom": -0.39, "static_dielectric_constant": 6.137, "refractive_index": 2.144, "tauc_gap_ev": 2.777, "bulk_modulus_gpa": 12.307, "shear_modulus_gpa": 7.019, "electronic_dielectric_constant": 4.666, "hse06_gap_between_levels_at_gamma_ev": 1.861, "failures": [], "structure_from_the_learned_potential": {"cubic_cell_side_angstrom": 14.489, "positions_angstrom": {"Se": [[10.577, 8.171, 13.675], [0.542, 12.112, 13.822], [9.983, 13.298, 10.178], [8.552, 11.235, 12.477], [12.884, 2.287, 5.527], [0.284, 6.063, 7.172], [2.428, 8.829, 2.558], [1.66, 2.792, 7.77], [9.493, 5.052, 12.137], [11.274, 10.178, 8.576], [6.367, 5.577, 5.277], [10.234, 7.412, 2.734], [5.373, 11.694, 2.529], [3.058, 8.409, 6.374], [11.228, 2.052, 8.899], [9.422, 3.572, 5.631], [13.684, 14.323, 11.443], [3.588, 14.371, 1.306], [13.534, 13.463, 3.939], [13.861, 5.408, 13.177], [11.372, 3.558, 2.348], [4.684, 2.183, 9.921], [5.485, 14.446, 4.423], [14.451, 9.859, 6.711], [8.071, 1.744, 11.642], [7.357, 8.938, 4.276], [1.81, 4.095, 11.239], [3.931, 5.71, 8.376], [5.691, 11.463, 6.321], [2.647, 0.44, 12.404], [4.873, 3.076, 2.742], [11.979, 10.939, 12.09], [5.047, 2.784, 13.754], [14.389, 8.635, 14.229], [0.159, 14.086, 7.172], [6.845, 7.873, 13.036], [4.837, 11.085, 13.431], [13.508, 9.54, 2.957], [8.849, 7.859, 10.181], [3.652, 14.057, 7.842], [4.982, 5.575, 11.616], [10.829, 13.607, 6.483], [8.104, 2.557, 0.766], [5.422, 2.697, 6.543], [11.96, 7.328, 5.76], [6.011, 13.235, 10.617], [10.876, 10.539, 5.09], [10.784, 0.541, 14.234], [7.11, 13.749, 14.449], [8.02, 4.293, 8.762], [2.006, 7.752, 11.352], [11.305, 5.429, 8.648], [1.458, 2.837, 0.472], [2.663, 4.91, 4.838], [6.155, 6.461, 1.697], [2.743, 5.933, 0.112], [2.44, 12.16, 4.801], [14.44, 5.922, 2.492], [0.351, 10.933, 10.102], [0.013, 0.964, 0.623], [1.939, 1.443, 4.413], [9.862, 11.011, 1.58], [7.816, 0.6, 8.108], [12.842, 7.655, 10.632], [9.985, 0.565, 3.47]], "Si": [[6.54, 12.292, 12.57], [0.536, 7.915, 3.497], [5.509, 10.292, 4.345], [7.089, 8.319, 0.767], [2.257, 4.901, 7.086], [3.913, 8.55, 4.271], [1.022, 13.907, 5.026], [14.416, 7.451, 12.262], [10.125, 1.82, 1.56], [3.307, 1.617, 14.263], [11.63, 8.705, 3.969], [10.034, 3.704, 7.841], [3.801, 4.274, 10.168], [4.745, 4.018, 4.825], [9.425, 8.752, 1.069], [0.649, 14.325, 13.233], [7.985, 14.388, 10.265], [10.064, 0.201, 8.341], [10.967, 2.455, 4.331], [4.247, 13.163, 5.799], [6.158, 10.478, 0.777], [12.822, 9.889, 10.257], [3.863, 1.05, 3.213], [3.765, 1.876, 7.851], [2.822, 5.844, 12.305], [8.609, 0.988, 13.711], [8.16, 11.574, 0.206], [8.93, 7.254, 12.386], [12.21, 9.452, 6.634], [0.512, 6.496, 0.342], [9.417, 5.667, 9.93], [12.853, 0.02, 5.856], [0.864, 7.893, 5.886], [5.855, 7.237, 3.827], [13.911, 12.106, 11.853]]}}, "structure_relaxed_by_dft": {"cubic_cell_side_angstrom": 14.522, "positions_angstrom": {"Se": [[10.611, 8.113, 13.742], [0.27, 12.205, 13.966], [9.939, 13.275, 10.112], [8.563, 11.376, 12.49], [12.886, 2.291, 5.525], [0.366, 6.088, 7.208], [2.458, 8.907, 2.587], [1.704, 2.817, 7.748], [9.531, 5.067, 12.16], [11.313, 10.139, 8.572], [6.406, 5.533, 5.223], [10.247, 7.453, 2.758], [5.583, 11.762, 2.592], [3.116, 8.44, 6.354], [11.223, 2.025, 8.896], [9.463, 3.646, 5.648], [13.517, 14.392, 11.532], [3.502, 14.286, 1.35], [13.537, 13.499, 3.911], [13.966, 5.415, 13.211], [11.369, 3.586, 2.344], [4.695, 2.142, 9.915], [5.465, 14.507, 4.433], [0.014, 9.855, 6.765], [8.142, 1.73, 11.671], [7.393, 8.919, 4.412], [1.852, 4.096, 11.268], [4.013, 5.695, 8.408], [5.673, 11.518, 6.335], [2.491, 0.364, 12.45], [4.872, 3.046, 2.713], [11.868, 10.941, 12.093], [5.146, 2.437, 13.743], [14.442, 8.658, 14.246], [0.13, 14.145, 7.14], [6.889, 7.96, 13.048], [4.838, 11.093, 13.511], [13.572, 9.565, 2.946], [8.873, 7.868, 10.2], [3.622, 14.092, 7.826], [5.029, 5.525, 11.683], [10.814, 13.637, 6.45], [8.121, 2.595, 0.737], [5.462, 2.725, 6.556], [12.111, 7.317, 5.719], [5.979, 13.312, 10.69], [10.939, 10.521, 5.112], [10.767, 0.494, 14.322], [7.086, 13.806, 0.015], [8.055, 4.313, 8.784], [2.034, 7.767, 11.345], [11.361, 5.421, 8.689], [1.539, 2.819, 0.482], [2.705, 4.925, 4.838], [6.276, 6.491, 1.712], [2.809, 6.011, 0.096], [2.418, 12.214, 4.769], [0.019, 5.947, 2.5], [0.275, 11.041, 10.213], [14.487, 1.061, 0.67], [1.912, 1.458, 4.377], [9.896, 11.048, 1.565], [7.794, 0.642, 8.135], [12.899, 7.678, 10.659], [9.955, 0.617, 3.495]], "Si": [[6.514, 12.371, 12.646], [0.574, 7.947, 3.504], [5.582, 10.321, 4.376], [7.128, 8.357, 0.748], [2.337, 4.919, 7.097], [3.979, 8.605, 4.257], [0.996, 13.963, 4.992], [14.488, 7.469, 12.281], [10.117, 1.842, 1.57], [3.304, 1.474, 14.297], [11.7, 8.712, 3.957], [10.07, 3.716, 7.861], [3.85, 4.253, 10.196], [4.763, 3.986, 4.796], [9.457, 8.786, 1.071], [0.481, 14.396, 13.315], [7.975, 14.423, 10.292], [10.038, 0.187, 8.31], [10.971, 2.497, 4.337], [4.224, 13.206, 5.784], [6.207, 10.52, 0.788], [12.824, 9.914, 10.3], [3.835, 1.026, 3.188], [3.797, 1.876, 7.836], [2.855, 5.864, 12.323], [8.607, 0.98, 13.757], [8.188, 11.645, 0.202], [8.962, 7.269, 12.409], [12.298, 9.444, 6.647], [0.571, 6.533, 0.341], [9.462, 5.68, 9.953], [12.844, 0.022, 5.83], [0.917, 7.909, 5.898], [5.894, 7.248, 3.844], [13.765, 12.177, 11.943]]}}, "run_times": ["melt and quench on a learned NEP in LAMMPS, and an anneal on PET-MAD-S 1.6, 6 runs (100 atoms): 746 to 1,055 s each on 4 vCPUs (AMD EPYC, Intel Xeon).", "r²SCAN+rVV10 relaxation in VASP, 6 runs (100 atoms): 335 to 8,441 s each on 16 vCPUs (AMD EPYC, Intel Xeon).", "r²SCAN response to a field in VASP, 4 runs (100 atoms): 1,998 to 2,507 s each on 16 vCPUs (AMD EPYC).", "r²SCAN+rVV10 force constants in VASP, 4 runs (100 atoms): 446 to 865 s each on 16 vCPUs (AMD EPYC, Intel Xeon).", "r²SCAN+rVV10 elastic constants in VASP, 5 runs (100 atoms): 780 to 1,644 s each on 16 vCPUs (AMD EPYC, Intel Xeon).", "HSE06 levels in VASP, 4 runs (100 atoms): 145 to 185 s each on 16 vCPUs (AMD EPYC, Intel Xeon).", "r²SCAN optical spectrum in VASP, 4 runs (100 atoms): 551 to 667 s each on 16 vCPUs (AMD EPYC).", "r²SCAN+rVV10 elastic constants in VASP, with no result: 1,610 s on 16 vCPUs (AMD EPYC)."]}